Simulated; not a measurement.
{"formula": "La3Ta2N6", "space_group": "I4/mmm", "property": "core-level binding energy in X-ray photoemission", "of": {"line": "La 3d5/2"}, "method": {"name": "HSE06 without the valence electrons' spin–orbit coupling, with a core electron lifted to the Fermi level on one atom in a supercell of 44 atoms, and the valence electrons relaxed (ΔSCF)", "program": "dft", "known_error": "In our tests without moments, this calculation in HSE06 put 15 measured lines of elements past Ti too low by 0.4 to 2.8 eV, so only differences between one element's crystals should be set against measurements."}, "notes": ["A real line of La is often split, since a hole can change the filling of the f shell or couple to it, and this gives only one energy for it.", "The sites of La are numbered as the structure lists them, and a value without a site is the mean over its atoms.", "The energies are the calculation's own, with no measured line to set their scale. In the supercell, the DFT code's search for a lower state of the electrons was off. Satellites, vibrations and surfaces are left out."], "structure": {"cell": {"a": 4.07, "c": 20.177}, "sites": [["La", "2a", 0, 0, 0], ["La", "4e", 0, 0, 0.1805], ["Ta", "4e", 0, 0, 0.3988], ["N", "4e", 0, 0, 0.3024], ["N", "8g", 0, 0.5, 0.0861]], "relaxed_in": "r²SCAN", "starting_structure": "a measured one from the Crystallography Open Database"}, "values": {"binding_energy_from_the_fermi_level_eV": 826.72, "binding_energy_from_the_fermi_level_by_site_eV": {"La1": 826.72, "La2": 826.72}, "counted_from": "the Fermi level"}, "ground_state": {"method": "r²SCAN", "program": "dft", "energy_above_hull_meV_per_atom": 0, "magnetic_order": "none"}, "run_times": {"this_property": ["HSE06 single point (11 atoms, 180 k-points): 42 s on 16 vCPUs (AMD EPYC).", "HSE06 ΔSCF core-level binding energy from a ground state and a spin-polarised core-hole run, 2 runs (44 atoms, 45 k-points): 1.7 to 2.2 h each on 32 vCPUs (Intel Xeon).", "r²SCAN single point (11 atoms, 180 k-points): 12 s on 4 vCPUs (AMD EPYC).", "r²SCAN ΔSCF core-level binding energy from a ground state and a spin-polarised core-hole run, with its SCF unconverged (44 atoms, 45 k-points): 3.9 min on 16 vCPUs (AMD EPYC).", "Together these used 126 vCPU-hours."]}}